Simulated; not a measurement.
{"material": "amorphous La₀.₇Zn₀.₃O₁.₃₅ on 4H-SiC", "family": "amorphous insulators on GaN and silicon carbide", "design": {"channel": "4H-SiC", "host": "La", "guest": "Zn", "share": 0.3, "nitrogen": 0}, "what": "one periodic stack of amorphous La₀.₇Zn₀.₃O₁.₃₅ and 4H-SiC(0001), with two interfaces", "formula": "La28Zn12C120H24O66Si120", "method": "Quenched from the melt with the learned potential PET-MAD, and partly relaxed in r²SCAN with the channel's inner planes held. The barriers use this stack's line-up, HSE06 edges for the channel, and dielectric-dependent PBE0 edges for the vibrating glass. The channel is two mirrored halves, whose backs are capped with hydrogen and face each other across a gap.", "check_against_measurements": {"summary": "Barriers for holes were compared with 18 photoemission values from three groups, mostly of simple oxides on GaN. A change of insulator within one group's values was 0.63 eV off, against 1.03 eV for predicting no change, but among the metal oxides alone it was hardly better than predicting no change. Barriers for electrons failed the same check (1.6 eV off, no better than no change), and oxynitrides, the interface's own dipole and the other properties are unchecked.", "properties": {"barrier for holes": {"bar": "missed, with an error in a change of 0.63 eV, where 0.5 was allowed and predicting no change gives 1.03", "least_change_taken_as_resolved": "0.65 eV"}}, "failed": {"barrier for electrons": "an error in a change of 1.63 eV, against a bar of 0.50 and 1.60 for predicting no change"}}, "known_limit": "Against 12 measured cases on GaN and SiC, ten of this method's conduction edges were within about 0.8 eV, as often high as low. MgO's was about 3 eV too low, and that of an oxide of Al and Ti 1.5 eV too high. So a change in the barrier for electrons between insulators was no better than predicting none.", "caveats": ["By our own rule, a cell is partly crystallised if its cations' strongest Bragg peak is over half a perfect crystal's. Glassy ones have 0.15 to 0.4 of it, and some lie between.", "The hybrid's gaps of these glasses can miss those of real films by about 2 eV either way. Silica's is 9.9 eV against a measured 8.9 (Afanas'ev and Stesmans, 2000), and MgO's barriers on GaN are 2.3 eV for holes and 0.1 for electrons, against a measured 1.2 and 2.8 (Supardan and colleagues, 2019)."], "quench_ps": 13.8, "partly_crystallised": false, "strongest_bragg_peak_of_the_cations": 0.263, "barriers_ev": {"electrons": -0.847, "holes": 2.55}, "r2scan_gap_at_one_k_point_ev": 0.095, "largest_force_left_ev_angstrom": 0.734, "structure_from_learned_potential": {"lattice_angstrom": [[9.228, 5.328, 0.0], [-9.228, 5.328, 0.0], [0.0, 0.0, 46.505]], "sites_fractional": [["Si", 0.0005, 0.5001, 0.5865], ["Si", 0.1705, 0.8315, 0.5884], ["Si", 0.9996, 0.002, 0.5909], ["Si", 0.1644, 0.3357, 0.5896], ["Si", 0.3328, 0.6672, 0.5905], ["Si", 0.3323, 0.1641, 0.5905], ["Si", 0.494, 0.4957, 0.5904], ["Si", 0.664, 0.8327, 0.5919], ["Si", 0.5003, 0.9995, 0.5898], ["Si", 0.6676, 0.3373, 0.5889], ["Si", 0.8335, 0.6695, 0.5897], ["Si", 0.8318, 0.1691, 0.5902], ["C", 0.1683, 0.6658, 0.5747], ["C", 0.3345, 0.0006, 0.5757], ["C", 0.1665, 0.1676, 0.5769], ["C", 0.3318, 0.5006, 0.5761], ["C", 0.4999, 0.833, 0.5764], ["C", 0.4981, 0.3319, 0.5762], ["C", 0.6643, 0.6657, 0.5773], ["C", 0.8316, 0.9996, 0.5772], ["C", 0.6657, 0.1687, 0.5761], ["C", 0.8331, 0.5032, 0.5753], ["C", 0.0012, 0.8352, 0.5766], ["C", 0.9983, 0.3319, 0.575], ["Si", 0.1676, 0.6667, 0.5347], ["Si", 0.3338, 0.0005, 0.5353], ["Si", 0.1665, 0.1667, 0.5358], ["Si", 0.3331, 0.5003, 0.5355], ["Si", 0.5001, 0.8331, 0.5357], ["Si", 0.4993, 0.3328, 0.5355], ["Si", 0.666, 0.6667, 0.536], ["Si", 0.8328, 0.9997, 0.536], ["Si", 0.6664, 0.1668, 0.5354], ["Si", 0.8329, 0.5007, 0.5349], ["Si", 1.0, 0.8338, 0.5356], ["Si", 0.9997, 0.3325, 0.5349], ["C", 0.1667, 0.5, 0.5217], ["C", 0.3333, 0.8333, 0.5217], ["C", 0.1667, 1.0, 0.5217], ["C", 0.3333, 0.3333, 0.5217], ["C", 0.5, 0.6667, 0.5217], ["C", 0.5, 0.1667, 0.5217], ["C", 0.6667, 0.5, 0.5217], ["C", 0.8333, 0.8333, 0.5217], ["C", 0.6667, 1.0, 0.5217], ["C", 0.8333, 0.3333, 0.5217], ["C", 0.0, 0.6667, 0.5217], ["C", 0.0, 0.1667, 0.5217], ["Si", 0.1667, 0.5, 0.481], ["Si", 0.3333, 0.8333, 0.481], ["Si", 0.1667, 1.0, 0.481], ["Si", 0.3333, 0.3333, 0.481], ["Si", 0.5, 0.6667, 0.481], ["Si", 0.5, 0.1667, 0.481], ["Si", 0.6667, 0.5, 0.481], ["Si", 0.8333, 0.8333, 0.481], ["Si", 0.6667, 1.0, 0.481], ["Si", 0.8333, 0.3333, 0.481], ["Si", 0.0, 0.6667, 0.481], ["Si", 0.0, 0.1667, 0.481], ["C", 0.1667, 0.6667, 0.4674], ["C", 0.3333, 0.0, 0.4674], ["C", 0.1667, 0.1667, 0.4674], ["C", 0.3333, 0.5, 0.4674], ["C", 0.5, 0.8333, 0.4674], ["C", 0.5, 0.3333, 0.4674], ["C", 0.6667, 0.6667, 0.4674], ["C", 0.8333, 0.0, 0.4674], ["C", 0.6667, 0.1667, 0.4674], ["C", 0.8333, 0.5, 0.4674], ["C", 0.0, 0.8333, 0.4674], ["C", 0.0, 0.3333, 0.4674], ["Si", 0.1667, 0.6667, 0.4268], ["Si", 0.3333, 0.0, 0.4268], ["Si", 0.1667, 0.1667, 0.4268], ["Si", 0.3333, 0.5, 0.4268], ["Si", 0.5, 0.8333, 0.4268], ["Si", 0.5, 0.3333, 0.4268], ["Si", 0.6667, 0.6667, 0.4268], ["Si", 0.8333, 0.0, 0.4268], ["Si", 0.6667, 0.1667, 0.4268], ["Si", 0.8333, 0.5, 0.4268], ["Si", 0.0, 0.8333, 0.4268], ["Si", 0.0, 0.3333, 0.4268], ["C", 1.0, 0.5, 0.4134], ["C", 0.1667, 0.8333, 0.4134], ["C", 0.0, 0.0, 0.4134], ["C", 0.1667, 0.3333, 0.4134], ["C", 0.3333, 0.6667, 0.4134], ["C", 0.3333, 0.1667, 0.4134], ["C", 0.5, 0.5, 0.4134], ["C", 0.6667, 0.8333, 0.4134], ["C", 0.5, 1.0, 0.4134], ["C", 0.6667, 0.3333, 0.4134], ["C", 0.8333, 0.6667, 0.4134], ["C", 0.8333, 0.1667, 0.4134], ["Si", 1.0, 0.5, 0.3727], ["Si", 0.1667, 0.8333, 0.3727], ["Si", 0.0, 0.0, 0.3727], ["Si", 0.1667, 0.3333, 0.3727], ["Si", 0.3333, 0.6667, 0.3727], ["Si", 0.3333, 0.1667, 0.3727], ["Si", 0.5, 0.5, 0.3727], ["Si", 0.6667, 0.8333, 0.3727], ["Si", 0.5, 1.0, 0.3727], ["Si", 0.6667, 0.3333, 0.3727], ["Si", 0.8333, 0.6667, 0.3727], ["Si", 0.8333, 0.1667, 0.3727], ["C", 0.1667, 0.6667, 0.3591], ["C", 0.3333, 0.0, 0.3591], ["C", 0.1667, 0.1667, 0.3591], ["C", 0.3333, 0.5, 0.3591], ["C", 0.5, 0.8333, 0.3591], ["C", 0.5, 0.3333, 0.3591], ["C", 0.6667, 0.6667, 0.3591], ["C", 0.8333, 0.0, 0.3591], ["C", 0.6667, 0.1667, 0.3591], ["C", 0.8333, 0.5, 0.3591], ["C", 0.0, 0.8333, 0.3591], ["C", 0.0, 0.3333, 0.3591], ["H", 0.1667, 0.6667, 0.3361], ["H", 0.3333, 0.0, 0.3361], ["H", 0.1667, 0.1667, 0.3361], ["H", 0.3333, 0.5, 0.3361], ["H", 0.5, 0.8333, 0.3361], ["H", 0.5, 0.3333, 0.3361], ["H", 0.6667, 0.6667, 0.3361], ["H", 0.8333, 0.0, 0.3361], ["H", 0.6667, 0.1667, 0.3361], ["H", 0.8333, 0.5, 0.3361], ["H", 0.0, 0.8333, 0.3361], ["H", 0.0, 0.3333, 0.3361], ["Si", 0.0037, 0.5027, 0.9984], ["Si", 0.1668, 0.8359, 0.9996], ["Si", 0.0024, 0.0014, 0.0019], ["Si", 0.1673, 0.3342, 0.0001], ["Si", 0.3346, 0.6689, 0.9998], ["Si", 0.3348, 0.1684, 0.9976], ["Si", 0.5034, 0.5023, 0.0008], ["Si", 0.6686, 0.8342, 0.0001], ["Si", 0.5009, 0.0017, 0.9983], ["Si", 0.6681, 0.337, 0.9999], ["Si", 0.8376, 0.6703, 0.0012], ["Si", 0.8355, 0.1662, 0.0001], ["C", 0.1679, 0.6683, 0.0133], ["C", 0.3354, 0.0027, 0.0128], ["C", 0.17, 0.169, 0.0137], ["C", 0.3352, 0.5019, 0.0136], ["C", 0.5017, 0.8356, 0.0131], ["C", 0.5009, 0.3338, 0.0134], ["C", 0.6692, 0.6684, 0.0143], ["C", 0.834, 0.0007, 0.0144], ["C", 0.6677, 0.1687, 0.0128], ["C", 0.836, 0.5017, 0.0134], ["C", 0.0017, 0.8346, 0.0148], ["C", 0.001, 0.3348, 0.0135], ["Si", 0.1667, 0.6668, 0.0537], ["Si", 0.3339, 0.0008, 0.0534], ["Si", 0.1678, 0.1672, 0.054], ["Si", 0.3335, 0.5004, 0.054], ["Si", 0.5001, 0.8339, 0.0537], ["Si", 0.4998, 0.3328, 0.0538], ["Si", 0.667, 0.6671, 0.0543], ["Si", 0.8332, 0.0002, 0.0543], ["Si", 0.6665, 0.1669, 0.0536], ["Si", 0.8339, 0.5001, 0.0539], ["Si", 0.0004, 0.8334, 0.0546], ["Si", 0.0001, 0.3337, 0.0538], ["C", 0.1667, 0.5, 0.0676], ["C", 0.3333, 0.8333, 0.0676], ["C", 0.1667, 1.0, 0.0676], ["C", 0.3333, 0.3333, 0.0676], ["C", 0.5, 0.6667, 0.0676], ["C", 0.5, 0.1667, 0.0676], ["C", 0.6667, 0.5, 0.0676], ["C", 0.8333, 0.8333, 0.0676], ["C", 0.6667, 1.0, 0.0676], ["C", 0.8333, 0.3333, 0.0676], ["C", 0.0, 0.6667, 0.0676], ["C", 0.0, 0.1667, 0.0676], ["Si", 0.1667, 0.5, 0.1083], ["Si", 0.3333, 0.8333, 0.1083], ["Si", 0.1667, 1.0, 0.1083], ["Si", 0.3333, 0.3333, 0.1083], ["Si", 0.5, 0.6667, 0.1083], ["Si", 0.5, 0.1667, 0.1083], ["Si", 0.6667, 0.5, 0.1083], ["Si", 0.8333, 0.8333, 0.1083], ["Si", 0.6667, 1.0, 0.1083], ["Si", 0.8333, 0.3333, 0.1083], ["Si", 0.0, 0.6667, 0.1083], ["Si", 0.0, 0.1667, 0.1083], ["C", 0.1667, 0.6667, 0.1218], ["C", 0.3333, 0.0, 0.1218], ["C", 0.1667, 0.1667, 0.1218], ["C", 0.3333, 0.5, 0.1218], ["C", 0.5, 0.8333, 0.1218], ["C", 0.5, 0.3333, 0.1218], ["C", 0.6667, 0.6667, 0.1218], ["C", 0.8333, 0.0, 0.1218], ["C", 0.6667, 0.1667, 0.1218], ["C", 0.8333, 0.5, 0.1218], ["C", 0.0, 0.8333, 0.1218], ["C", 0.0, 0.3333, 0.1218], ["Si", 0.1667, 0.6667, 0.1624], ["Si", 0.3333, 0.0, 0.1624], ["Si", 0.1667, 0.1667, 0.1624], ["Si", 0.3333, 0.5, 0.1624], ["Si", 0.5, 0.8333, 0.1624], ["Si", 0.5, 0.3333, 0.1624], ["Si", 0.6667, 0.6667, 0.1624], ["Si", 0.8333, 0.0, 0.1624], ["Si", 0.6667, 0.1667, 0.1624], ["Si", 0.8333, 0.5, 0.1624], ["Si", 0.0, 0.8333, 0.1624], ["Si", 0.0, 0.3333, 0.1624], ["C", 1.0, 0.5, 0.1758], ["C", 0.1667, 0.8333, 0.1758], ["C", 0.0, 0.0, 0.1758], ["C", 0.1667, 0.3333, 0.1758], ["C", 0.3333, 0.6667, 0.1758], ["C", 0.3333, 0.1667, 0.1758], ["C", 0.5, 0.5, 0.1758], ["C", 0.6667, 0.8333, 0.1758], ["C", 0.5, 1.0, 0.1758], ["C", 0.6667, 0.3333, 0.1758], ["C", 0.8333, 0.6667, 0.1758], ["C", 0.8333, 0.1667, 0.1758], ["Si", 1.0, 0.5, 0.2166], ["Si", 0.1667, 0.8333, 0.2166], ["Si", 0.0, 0.0, 0.2166], ["Si", 0.1667, 0.3333, 0.2166], ["Si", 0.3333, 0.6667, 0.2166], ["Si", 0.3333, 0.1667, 0.2166], ["Si", 0.5, 0.5, 0.2166], ["Si", 0.6667, 0.8333, 0.2166], ["Si", 0.5, 1.0, 0.2166], ["Si", 0.6667, 0.3333, 0.2166], ["Si", 0.8333, 0.6667, 0.2166], ["Si", 0.8333, 0.1667, 0.2166], ["C", 0.1667, 0.6667, 0.2301], ["C", 0.3333, 0.0, 0.2301], ["C", 0.1667, 0.1667, 0.2301], ["C", 0.3333, 0.5, 0.2301], ["C", 0.5, 0.8333, 0.2301], ["C", 0.5, 0.3333, 0.2301], ["C", 0.6667, 0.6667, 0.2301], ["C", 0.8333, 0.0, 0.2301], ["C", 0.6667, 0.1667, 0.2301], ["C", 0.8333, 0.5, 0.2301], ["C", 0.0, 0.8333, 0.2301], ["C", 0.0, 0.3333, 0.2301], ["H", 0.1667, 0.6667, 0.2531], ["H", 0.3333, 0.0, 0.2531], ["H", 0.1667, 0.1667, 0.2531], ["H", 0.3333, 0.5, 0.2531], ["H", 0.5, 0.8333, 0.2531], ["H", 0.5, 0.3333, 0.2531], ["H", 0.6667, 0.6667, 0.2531], ["H", 0.8333, 0.0, 0.2531], ["H", 0.6667, 0.1667, 0.2531], ["H", 0.8333, 0.5, 0.2531], ["H", 0.0, 0.8333, 0.2531], ["H", 0.0, 0.3333, 0.2531], ["O", 0.0016, 0.0031, 0.6265], ["O", 0.3115, 0.649, 0.8048], ["O", 0.7735, 0.2638, 0.9098], ["La", 0.2189, 0.9961, 0.7213], ["O", 0.6916, 0.8316, 0.6832], ["O", 0.0468, 0.2296, 0.8882], ["La", 0.5326, 0.1753, 0.6581], ["O", 0.1535, 0.5309, 0.7315], ["O", 0.2808, 0.1224, 0.8979], ["La", 0.8279, 0.0307, 0.7978], ["Zn", 0.5332, 0.6127, 0.9002], ["La", 0.9185, 0.5534, 0.727], ["O", 0.4906, 0.3459, 0.6834], ["O", 0.3346, 0.6664, 0.9647], ["La", 0.9385, 0.7458, 0.7949], ["O", 0.2607, 0.2272, 0.7375], ["O", 0.0567, 0.2941, 0.683], ["O", 0.8335, 0.1625, 0.9651], ["O", 0.6596, 0.0912, 0.6862], ["La", 0.1383, 0.5114, 0.6586], ["O", 0.0749, 0.7828, 0.7464], ["O", 0.6584, 0.8278, 0.6273], ["O", 0.4918, 0.7628, 0.9058], ["O", 0.8876, 0.3856, 0.8454], ["O", 0.465, 0.5928, 0.7491], ["Zn", 0.8488, 0.8375, 0.9461], ["La", 0.7033, 0.376, 0.7993], ["O", 0.4323, 0.9716, 0.8397], ["La", 0.0174, 0.4375, 0.8881], ["O", 0.1865, 0.6872, 0.8897], ["O", 0.0791, 0.0377, 0.6883], ["O", 0.4524, 0.8198, 0.7194], ["O", 0.1594, 0.343, 0.6248], ["O", 0.4794, 0.4806, 0.6253], ["Zn", 0.3692, 0.082, 0.8637], ["O", 0.1928, 0.481, 0.8537], ["La", 0.5189, 0.4093, 0.7328], ["Zn", 0.3415, 0.5064, 0.9475], ["La", 0.8634, 0.0649, 0.6617], ["La", 0.0731, 0.4449, 0.8105], ["O", 0.9412, 0.5297, 0.7824], ["O", 0.8665, 0.9511, 0.9138], ["O", 0.9993, 0.4986, 0.6213], ["O", 0.8405, 0.6767, 0.9659], ["O", 0.3369, 0.1736, 0.9628], ["O", 0.319, 0.962, 0.6817], ["Zn", 0.9086, 0.0055, 0.874], ["Zn", 0.4965, 0.0051, 0.8005], ["O", 0.5031, 0.0007, 0.9633], ["O", 0.6942, 0.3368, 0.7448], ["La", 0.3073, 0.7528, 0.7617], ["O", 0.3465, 0.4223, 0.9122], ["O", 0.6721, 0.3488, 0.9642], ["O", 0.4937, 0.392, 0.7871], ["La", 0.5055, 0.2329, 0.9208], ["Zn", 0.3508, 0.5969, 0.7161], ["La", 0.4787, 0.8381, 0.6633], ["La", 0.2627, 0.1738, 0.7882], ["O", 0.5626, 0.8925, 0.7772], ["O", 0.6767, 0.3539, 0.6246], ["O", 0.7316, 0.6177, 0.7181], ["Zn", 0.8487, 0.5035, 0.6421], ["O", 0.5099, 0.5063, 0.9658], ["Zn", 0.652, 0.5049, 0.8616], ["O", 0.6766, 0.8357, 0.9653], ["La", 0.6188, 0.0866, 0.7357], ["O", 0.0797, 0.2593, 0.786], ["O", 0.3293, 0.6675, 0.6257], ["O", 0.1619, 0.8367, 0.9653], ["O", 0.4888, 0.0251, 0.9007], ["O", 0.3327, 0.1592, 0.6259], ["La", 0.2899, 0.3337, 0.8668], ["O", 0.1829, 0.8243, 0.623], ["O", 0.0374, 0.9842, 0.8003], ["O", 0.5037, 0.9986, 0.6249], ["La", 0.376, 0.7353, 0.8598], ["O", 0.76, 0.9974, 0.8481], ["La", 0.5323, 0.6199, 0.8021], ["La", 0.2949, 0.8181, 0.9305], ["O", 0.2706, 0.1461, 0.8362], ["O", 0.0019, 0.4996, 0.9635], ["La", 0.0615, 0.8546, 0.6558], ["O", 0.837, 0.6714, 0.6259], ["La", 0.1265, 0.1541, 0.93], ["Zn", 0.0732, 0.9935, 0.8439], ["O", 0.7562, 0.7829, 0.7808], ["O", 0.6628, 0.5364, 0.9049], ["La", 0.2654, 0.2772, 0.66], ["O", 0.8302, 0.0764, 0.7437], ["O", 0.3809, 0.5604, 0.678], ["O", 0.8295, 0.1758, 0.6249], ["O", 0.4981, 0.5757, 0.8551], ["La", 0.6831, 0.1595, 0.8602], ["La", 0.632, 0.6127, 0.6608], ["La", 0.0663, 0.2678, 0.7328], ["O", 0.385, 0.0277, 0.7663], ["La", 0.6721, 0.9895, 0.9279], ["O", 0.553, 0.2917, 0.8646], ["La", 0.6847, 0.8061, 0.7327], ["Zn", 0.6811, 0.5307, 0.9453], ["O", 0.0022, 0.9985, 0.9675], ["Zn", 0.8428, 0.3344, 0.9475], ["O", 0.6997, 0.1637, 0.8047], ["O", 0.744, 0.5862, 0.8251], ["O", 0.9585, 0.5893, 0.6768], ["O", 0.1717, 0.337, 0.9653]]}, "structure_after_r2scan": {"lattice_angstrom": [[9.228, 5.328, 0.0], [-9.228, 5.328, 0.0], [0.0, 0.0, 46.505]], "sites_fractional": [["Si", 0.0005, 0.4995, 0.5862], ["Si", 0.1695, 0.8308, 0.588], ["Si", 0.0001, 0.0012, 0.5906], ["Si", 0.1643, 0.3345, 0.589], ["Si", 0.3314, 0.6656, 0.59], ["Si", 0.3332, 0.1634, 0.5896], ["Si", 0.4934, 0.4945, 0.5897], ["Si", 0.6634, 0.8317, 0.5915], ["Si", 0.4992, 0.9976, 0.5893], ["Si", 0.6672, 0.3362, 0.5885], ["Si", 0.8324, 0.6675, 0.5896], ["Si", 0.8315, 0.1683, 0.5901], ["C", 0.1673, 0.6651, 0.5744], ["C", 0.3338, 0.9991, 0.5753], ["C", 0.1665, 0.1667, 0.5766], ["C", 0.3313, 0.4996, 0.5757], ["C", 0.499, 0.8314, 0.5762], ["C", 0.4983, 0.3312, 0.5758], ["C", 0.6637, 0.6646, 0.5772], ["C", 0.8316, 0.999, 0.5773], ["C", 0.6651, 0.1673, 0.5761], ["C", 0.8328, 0.5019, 0.5752], ["C", 0.9999, 0.8338, 0.5766], ["C", 0.9978, 0.331, 0.5749], ["Si", 0.1677, 0.6667, 0.5346], ["Si", 0.3339, 0.0003, 0.5351], ["Si", 0.1667, 0.1667, 0.5357], ["Si", 0.3331, 0.5003, 0.5354], ["Si", 0.5, 0.8328, 0.5356], ["Si", 0.4996, 0.3328, 0.5353], ["Si", 0.6661, 0.6666, 0.5359], ["Si", 0.833, 0.9998, 0.5361], ["Si", 0.6664, 0.1668, 0.5354], ["Si", 0.833, 0.5006, 0.5348], ["Si", 0.9998, 0.8336, 0.5356], ["Si", 0.9997, 0.3324, 0.5349], ["C", 0.1667, 0.5, 0.5217], ["C", 0.3333, 0.8333, 0.5217], ["C", 0.1667, 1.0, 0.5217], ["C", 0.3333, 0.3333, 0.5217], ["C", 0.5, 0.6667, 0.5217], ["C", 0.5, 0.1667, 0.5217], ["C", 0.6667, 0.5, 0.5217], ["C", 0.8333, 0.8333, 0.5217], ["C", 0.6667, 1.0, 0.5217], ["C", 0.8333, 0.3333, 0.5217], ["C", 0.0, 0.6667, 0.5217], ["C", 0.0, 0.1667, 0.5217], ["Si", 0.1667, 0.5, 0.481], ["Si", 0.3333, 0.8333, 0.481], ["Si", 0.1667, 1.0, 0.481], ["Si", 0.3333, 0.3333, 0.481], ["Si", 0.5, 0.6667, 0.481], ["Si", 0.5, 0.1667, 0.481], ["Si", 0.6667, 0.5, 0.481], ["Si", 0.8333, 0.8333, 0.481], ["Si", 0.6667, 1.0, 0.481], ["Si", 0.8333, 0.3333, 0.481], ["Si", 0.0, 0.6667, 0.481], ["Si", 0.0, 0.1667, 0.481], ["C", 0.1667, 0.6667, 0.4674], ["C", 0.3333, 0.0, 0.4674], ["C", 0.1667, 0.1667, 0.4674], ["C", 0.3333, 0.5, 0.4674], ["C", 0.5, 0.8333, 0.4674], ["C", 0.5, 0.3333, 0.4674], ["C", 0.6667, 0.6667, 0.4674], ["C", 0.8333, 0.0, 0.4674], ["C", 0.6667, 0.1667, 0.4674], ["C", 0.8333, 0.5, 0.4674], ["C", 0.0, 0.8333, 0.4674], ["C", 0.0, 0.3333, 0.4674], ["Si", 0.1667, 0.6667, 0.4268], ["Si", 0.3333, 0.0, 0.4268], ["Si", 0.1667, 0.1667, 0.4268], ["Si", 0.3333, 0.5, 0.4268], ["Si", 0.5, 0.8333, 0.4268], ["Si", 0.5, 0.3333, 0.4268], ["Si", 0.6667, 0.6667, 0.4268], ["Si", 0.8333, 0.0, 0.4268], ["Si", 0.6667, 0.1667, 0.4268], ["Si", 0.8333, 0.5, 0.4268], ["Si", 0.0, 0.8333, 0.4268], ["Si", 0.0, 0.3333, 0.4268], ["C", 1.0, 0.5, 0.4134], ["C", 0.1667, 0.8333, 0.4134], ["C", 0.0, 0.0, 0.4134], ["C", 0.1667, 0.3333, 0.4134], ["C", 0.3333, 0.6667, 0.4134], ["C", 0.3333, 0.1667, 0.4134], ["C", 0.5, 0.5, 0.4134], ["C", 0.6667, 0.8333, 0.4134], ["C", 0.5, 1.0, 0.4134], ["C", 0.6667, 0.3333, 0.4134], ["C", 0.8333, 0.6667, 0.4134], ["C", 0.8333, 0.1667, 0.4134], ["Si", 1.0, 0.5, 0.3727], ["Si", 0.1667, 0.8333, 0.3727], ["Si", 0.0, 0.0, 0.3727], ["Si", 0.1667, 0.3333, 0.3727], ["Si", 0.3333, 0.6667, 0.3727], ["Si", 0.3333, 0.1667, 0.3727], ["Si", 0.5, 0.5, 0.3727], ["Si", 0.6667, 0.8333, 0.3727], ["Si", 0.5, 1.0, 0.3727], ["Si", 0.6667, 0.3333, 0.3727], ["Si", 0.8333, 0.6667, 0.3727], ["Si", 0.8333, 0.1667, 0.3727], ["C", 0.1667, 0.6667, 0.3591], ["C", 0.3333, 0.0, 0.3591], ["C", 0.1667, 0.1667, 0.3591], ["C", 0.3333, 0.5, 0.3591], ["C", 0.5, 0.8333, 0.3591], ["C", 0.5, 0.3333, 0.3591], ["C", 0.6667, 0.6667, 0.3591], ["C", 0.8333, 0.0, 0.3591], ["C", 0.6667, 0.1667, 0.3591], ["C", 0.8333, 0.5, 0.3591], ["C", 0.0, 0.8333, 0.3591], ["C", 0.0, 0.3333, 0.3591], ["H", 0.1667, 0.6667, 0.3361], ["H", 0.3333, 0.0, 0.3361], ["H", 0.1667, 0.1667, 0.3361], ["H", 0.3333, 0.5, 0.3361], ["H", 0.5, 0.8333, 0.3361], ["H", 0.5, 0.3333, 0.3361], ["H", 0.6667, 0.6667, 0.3361], ["H", 0.8333, 0.0, 0.3361], ["H", 0.6667, 0.1667, 0.3361], ["H", 0.8333, 0.5, 0.3361], ["H", 0.0, 0.8333, 0.3361], ["H", 0.0, 0.3333, 0.3361], ["Si", 0.0036, 0.5016, 0.9984], ["Si", 0.1658, 0.835, 0.9993], ["Si", 0.0012, 0.0002, 0.0022], ["Si", 0.1647, 0.3315, 0.0004], ["Si", 0.3341, 0.6679, 0.0003], ["Si", 0.3331, 0.1671, 0.9988], ["Si", 0.5011, 0.5004, 0.0005], ["Si", 0.6677, 0.8324, 0.0007], ["Si", 0.4994, 0.0011, 0.9984], ["Si", 0.6689, 0.3356, 0.0005], ["Si", 0.8356, 0.6668, 0.001], ["Si", 0.834, 0.164, 0.0004], ["C", 0.1673, 0.6679, 0.0129], ["C", 0.3339, 0.0012, 0.0127], ["C", 0.1685, 0.1675, 0.0139], ["C", 0.3335, 0.5001, 0.0133], ["C", 0.501, 0.8353, 0.0129], ["C", 0.5007, 0.3332, 0.013], ["C", 0.6675, 0.6659, 0.0139], ["C", 0.8333, 0.9992, 0.0144], ["C", 0.6666, 0.1668, 0.0127], ["C", 0.8361, 0.5005, 0.0133], ["C", 0.0002, 0.8326, 0.0142], ["C", 0.9995, 0.3333, 0.0133], ["Si", 0.1664, 0.6667, 0.0537], ["Si", 0.3336, 0.0003, 0.0535], ["Si", 0.1674, 0.1669, 0.0542], ["Si", 0.3333, 0.5, 0.054], ["Si", 0.5001, 0.8341, 0.0538], ["Si", 0.4999, 0.3329, 0.0539], ["Si", 0.6668, 0.6665, 0.0543], ["Si", 0.8332, 0.9999, 0.0545], ["Si", 0.6662, 0.1665, 0.0537], ["Si", 0.8342, 0.5001, 0.054], ["Si", 0.0001, 0.8329, 0.0544], ["Si", 0.9998, 0.3335, 0.0539], ["C", 0.1667, 0.5, 0.0676], ["C", 0.3333, 0.8333, 0.0676], ["C", 0.1667, 1.0, 0.0676], ["C", 0.3333, 0.3333, 0.0676], ["C", 0.5, 0.6667, 0.0676], ["C", 0.5, 0.1667, 0.0676], ["C", 0.6667, 0.5, 0.0676], ["C", 0.8333, 0.8333, 0.0676], ["C", 0.6667, 1.0, 0.0676], ["C", 0.8333, 0.3333, 0.0676], ["C", 0.0, 0.6667, 0.0676], ["C", 0.0, 0.1667, 0.0676], ["Si", 0.1667, 0.5, 0.1083], ["Si", 0.3333, 0.8333, 0.1083], ["Si", 0.1667, 1.0, 0.1083], ["Si", 0.3333, 0.3333, 0.1083], ["Si", 0.5, 0.6667, 0.1083], ["Si", 0.5, 0.1667, 0.1083], ["Si", 0.6667, 0.5, 0.1083], ["Si", 0.8333, 0.8333, 0.1083], ["Si", 0.6667, 1.0, 0.1083], ["Si", 0.8333, 0.3333, 0.1083], ["Si", 0.0, 0.6667, 0.1083], ["Si", 0.0, 0.1667, 0.1083], ["C", 0.1667, 0.6667, 0.1218], ["C", 0.3333, 0.0, 0.1218], ["C", 0.1667, 0.1667, 0.1218], ["C", 0.3333, 0.5, 0.1218], ["C", 0.5, 0.8333, 0.1218], ["C", 0.5, 0.3333, 0.1218], ["C", 0.6667, 0.6667, 0.1218], ["C", 0.8333, 0.0, 0.1218], ["C", 0.6667, 0.1667, 0.1218], ["C", 0.8333, 0.5, 0.1218], ["C", 0.0, 0.8333, 0.1218], ["C", 0.0, 0.3333, 0.1218], ["Si", 0.1667, 0.6667, 0.1624], ["Si", 0.3333, 0.0, 0.1624], ["Si", 0.1667, 0.1667, 0.1624], ["Si", 0.3333, 0.5, 0.1624], ["Si", 0.5, 0.8333, 0.1624], ["Si", 0.5, 0.3333, 0.1624], ["Si", 0.6667, 0.6667, 0.1624], ["Si", 0.8333, 0.0, 0.1624], ["Si", 0.6667, 0.1667, 0.1624], ["Si", 0.8333, 0.5, 0.1624], ["Si", 0.0, 0.8333, 0.1624], ["Si", 0.0, 0.3333, 0.1624], ["C", 1.0, 0.5, 0.1758], ["C", 0.1667, 0.8333, 0.1758], ["C", 0.0, 0.0, 0.1758], ["C", 0.1667, 0.3333, 0.1758], ["C", 0.3333, 0.6667, 0.1758], ["C", 0.3333, 0.1667, 0.1758], ["C", 0.5, 0.5, 0.1758], ["C", 0.6667, 0.8333, 0.1758], ["C", 0.5, 1.0, 0.1758], ["C", 0.6667, 0.3333, 0.1758], ["C", 0.8333, 0.6667, 0.1758], ["C", 0.8333, 0.1667, 0.1758], ["Si", 1.0, 0.5, 0.2166], ["Si", 0.1667, 0.8333, 0.2166], ["Si", 0.0, 0.0, 0.2166], ["Si", 0.1667, 0.3333, 0.2166], ["Si", 0.3333, 0.6667, 0.2166], ["Si", 0.3333, 0.1667, 0.2166], ["Si", 0.5, 0.5, 0.2166], ["Si", 0.6667, 0.8333, 0.2166], ["Si", 0.5, 1.0, 0.2166], ["Si", 0.6667, 0.3333, 0.2166], ["Si", 0.8333, 0.6667, 0.2166], ["Si", 0.8333, 0.1667, 0.2166], ["C", 0.1667, 0.6667, 0.2301], ["C", 0.3333, 0.0, 0.2301], ["C", 0.1667, 0.1667, 0.2301], ["C", 0.3333, 0.5, 0.2301], ["C", 0.5, 0.8333, 0.2301], ["C", 0.5, 0.3333, 0.2301], ["C", 0.6667, 0.6667, 0.2301], ["C", 0.8333, 0.0, 0.2301], ["C", 0.6667, 0.1667, 0.2301], ["C", 0.8333, 0.5, 0.2301], ["C", 0.0, 0.8333, 0.2301], ["C", 0.0, 0.3333, 0.2301], ["H", 0.1667, 0.6667, 0.2531], ["H", 0.3333, 0.0, 0.2531], ["H", 0.1667, 0.1667, 0.2531], ["H", 0.3333, 0.5, 0.2531], ["H", 0.5, 0.8333, 0.2531], ["H", 0.5, 0.3333, 0.2531], ["H", 0.6667, 0.6667, 0.2531], ["H", 0.8333, 0.0, 0.2531], ["H", 0.6667, 0.1667, 0.2531], ["H", 0.8333, 0.5, 0.2531], ["H", 0.0, 0.8333, 0.2531], ["H", 0.0, 0.3333, 0.2531], ["O", 0.0046, 0.0021, 0.6264], ["O", 0.3118, 0.6356, 0.8039], ["O", 0.7909, 0.2482, 0.9091], ["La", 0.2182, 0.9788, 0.7202], ["O", 0.6883, 0.8181, 0.6825], ["O", 0.0564, 0.1833, 0.8795], ["La", 0.5339, 0.1696, 0.657], ["O", 0.1471, 0.5127, 0.7315], ["O", 0.2991, 0.138, 0.8993], ["La", 0.8269, 0.0159, 0.7957], ["Zn", 0.5226, 0.6001, 0.9014], ["La", 0.9136, 0.5367, 0.7275], ["O", 0.4828, 0.3341, 0.6831], ["O", 0.3365, 0.667, 0.9648], ["La", 0.942, 0.7302, 0.7949], ["O", 0.2593, 0.2029, 0.7391], ["O", 0.0497, 0.2797, 0.6824], ["O", 0.8297, 0.1565, 0.9651], ["O", 0.6543, 0.0783, 0.6856], ["La", 0.1336, 0.4998, 0.6581], ["O", 0.073, 0.7683, 0.7478], ["O", 0.6572, 0.8266, 0.6269], ["O", 0.4996, 0.761, 0.9049], ["O", 0.9039, 0.365, 0.8467], ["O", 0.4626, 0.5783, 0.7479], ["Zn", 0.8479, 0.8326, 0.9482], ["La", 0.6932, 0.3576, 0.8015], ["O", 0.4368, 0.9548, 0.8392], ["La", 0.0431, 0.4144, 0.8886], ["O", 0.1826, 0.6666, 0.8889], ["O", 0.0748, 0.025, 0.6893], ["O", 0.442, 0.8067, 0.7189], ["O", 0.1586, 0.3391, 0.6243], ["O", 0.4767, 0.4768, 0.6246], ["Zn", 0.3882, 0.0744, 0.8657], ["O", 0.205, 0.4626, 0.8514], ["La", 0.5146, 0.3936, 0.7327], ["Zn", 0.3322, 0.5001, 0.9483], ["La", 0.8566, 0.0539, 0.6609], ["La", 0.0734, 0.4237, 0.8096], ["O", 0.9344, 0.5101, 0.7837], ["O", 0.8677, 0.9375, 0.914], ["O", 0.9998, 0.4993, 0.6211], ["O", 0.8363, 0.6666, 0.9651], ["O", 0.3328, 0.1713, 0.9633], ["O", 0.3164, 0.9545, 0.68], ["Zn", 0.8806, 0.9926, 0.876], ["Zn", 0.5019, 0.9906, 0.8004], ["O", 0.4989, 0.0027, 0.9625], ["O", 0.6874, 0.32, 0.7441], ["La", 0.3037, 0.74, 0.7615], ["O", 0.2988, 0.4332, 0.9095], ["O", 0.6763, 0.3455, 0.9642], ["O", 0.4812, 0.3765, 0.7888], ["La", 0.5024, 0.2037, 0.9275], ["Zn", 0.3448, 0.5843, 0.7156], ["La", 0.4732, 0.8274, 0.6623], ["La", 0.2626, 0.1543, 0.7891], ["O", 0.5651, 0.8775, 0.7764], ["O", 0.6747, 0.3523, 0.6243], ["O", 0.7276, 0.6004, 0.7176], ["Zn", 0.8479, 0.4986, 0.642], ["O", 0.5022, 0.5009, 0.9649], ["Zn", 0.657, 0.4967, 0.8616], ["O", 0.6749, 0.8312, 0.9656], ["La", 0.6189, 0.0737, 0.735], ["O", 0.0766, 0.2303, 0.7857], ["O", 0.3247, 0.6633, 0.6252], ["O", 0.1627, 0.8383, 0.9645], ["O", 0.4828, 0.0139, 0.8988], ["O", 0.3365, 0.158, 0.625], ["La", 0.32, 0.3338, 0.8669], ["O", 0.1792, 0.8234, 0.6225], ["O", 0.0241, 0.9638, 0.8097], ["O", 0.5009, 0.9938, 0.6244], ["La", 0.3783, 0.7251, 0.8595], ["O", 0.758, 0.9712, 0.8461], ["La", 0.533, 0.6135, 0.801], ["La", 0.2819, 0.7946, 0.9314], ["O", 0.2756, 0.1254, 0.8393], ["O", 0.0057, 0.5003, 0.963], ["La", 0.0558, 0.8451, 0.6553], ["O", 0.8335, 0.6658, 0.6259], ["La", 0.1316, 0.1513, 0.9314], ["Zn", 0.0807, 0.0113, 0.8482], ["O", 0.7624, 0.7692, 0.7792], ["O", 0.6191, 0.4878, 0.9051], ["La", 0.2587, 0.2627, 0.6586], ["O", 0.8319, 0.0628, 0.742], ["O", 0.3742, 0.5502, 0.6772], ["O", 0.8286, 0.1747, 0.625], ["O", 0.5131, 0.5748, 0.8553], ["La", 0.6926, 0.1509, 0.8603], ["La", 0.6249, 0.5977, 0.6604], ["La", 0.0682, 0.25, 0.7315], ["O", 0.3841, 0.0143, 0.7673], ["La", 0.6686, 0.9793, 0.9301], ["O", 0.5719, 0.2847, 0.8541], ["La", 0.6824, 0.7893, 0.7315], ["Zn", 0.6735, 0.5204, 0.9455], ["O", 0.0017, 0.998, 0.9673], ["Zn", 0.8496, 0.3316, 0.9475], ["O", 0.7056, 0.1512, 0.8044], ["O", 0.7532, 0.5798, 0.8251], ["O", 0.9561, 0.5795, 0.6771], ["O", 0.1657, 0.3299, 0.9652]]}, "definitions": "The barrier for holes is the channel's valence edge less the insulator's, and that for electrons is the insulator's conduction edge less the channel's. By our own rule, the glass's valence edge passes over one filled level for every 20 anions, which in oxides usually puts it 0.2 to 0.7 eV under the highest, and with nitrogen can put it further. Its conduction edge passes over up to as many empty levels that are spread over fewer than ten atoms.", "run_times": ["r²SCAN and HSE06 on the channel's crystal (8 atoms): 8 s on 16 vCPUs (Intel Xeon).", "melt, quench and vibrations of the glass with PET-MAD, 6 runs (101 atoms): 1,737 to 2,288 s each on 4 vCPUs (AMD EPYC).", "r²SCAN relaxation of the glass in the DFT code, 6 runs (101 atoms): 233 to 1,755 s each on 16 vCPUs (AMD EPYC, Intel Xeon).", "levels of the glass in the DFT code, once with HSE06 and twice with dielectric-dependent PBE0, 6 runs (101 atoms): 475 to 883 s each on 16 vCPUs (AMD EPYC, Intel Xeon).", "melt and quench of the insulator on the channel with PET-MAD, 10 runs (274 atoms): 927 to 1,659 s each on 16 vCPUs (AMD EPYC, Intel Xeon).", "r²SCAN relaxation of the stack in the DFT code, 10 runs (370 atoms): 252 to 1,407 s each on 16 vCPUs (AMD EPYC, Intel Xeon)."]}